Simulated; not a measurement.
{"formula": "K2SrP4O12", "space_group": "I-4", "property": "point defect", "of": {"defect": "K vacancy"}, "method": {"name": "r²SCAN supercell at one k-point, searched from several starting structures in PBEsol, corrected for its size, and set against HSE06's band edges", "program": "VASP 6.6.1, with our DFT code for the band edges and the permittivity, and pydefect 0.10.1 for the correction", "known_error": "This sort of defect wasn't checked systematically, but donors' levels deeper than 0.1 eV were 0.4 eV from measured ones on average, and anion vacancies' 0.6 eV, and localised holes were up to 0.8 eV too deep; formation energies were 0.5 eV off for Schottky and Frenkel pairs, nearly all in halides, and a like calculation of neutral oxygen vacancies was 0.8 eV off."}, "notes": ["Charges from +1 to −1 were calculated, in a supercell of 76 atoms whose images lie 10.5 Å apart. There, at one k-point, VASP relaxed seven defect structures with PBEsol, and then, with r²SCAN, the best at each charge that the defect held. A relaxation stops, often at its first step in the second functional, once it is predicted to gain under 4 meV more in the first or 8 meV in the second, and that gain is counted. One that runs out of steps may have up to 50 meV left. The size correction (after Kumagai and Oba) uses a static permittivity of 5.5 to 6.1 by axis.", "The remaining notes are on the crystal's structure and ground state.", "The gap in r²SCAN is typically 20 to 30% too narrow, by our tests."], "caution": "Some of these results are doubtful; see the notes after them.", "values": {"host_band_gap_eV": 7.64, "stable_charges": [0, -1], "further_charges_may_be_stable": true, "transition_levels": [{"charges": "0/-1", "above_valence_band_eV": 2.03, "below_conduction_band_eV": 5.61, "kind": "hole localised at the defect"}], "formation_energy_with_fermi_level_at_valence_band_top_eV": {"0": 1.1, "-1": 3.13}, "formation_energy_with_fermi_level_in_mid_gap_eV": -0.69, "growth_for_these_energies": {"favours_the_defect": "most", "chemical_potentials_from_elements_at_0_K_eV": {"K": -4.35}, "in_equilibrium_with": ["O₂ gas at 1000 K and 1 bar", "solid P₂O₅ from the Materials Project", "solid Sr₂P₆O₁₇ from the Materials Project"]}, "opposite_growth": {"chemical_potentials_from_elements_at_0_K_eV": {"K": -2.36}, "in_equilibrium_with": ["elemental P", "solid KPO₃ from the Materials Project", "solid Sr₂P₂O₇ from the Materials Project"], "adds_to_formation_energy_eV": 1.99}, "unpaired_electrons": {"0": 1, "-1": 0}, "capture_of_a_carrier": {"charge_before": 0, "captures": "electron", "zero_phonon_line_eV": 5.61, "relaxation_energy_eV": 1.59, "mean_phonon_energy_meV": 78, "huang_rhys_factor": 20.4, "classical_barrier_to_nonradiative_capture_eV": 2.54, "emission_peak_if_radiative_eV": 4.02, "emission_width_at_300_K_eV": 0.87}}, "structure": {"cell": {"a": 7.441, "c": 10.164}, "sites": [["K", "4e", 0, 0, 0.1737], ["Sr", "2c", 0, 0.5, 0.25], ["P", "8g", 0.1586, 0.2193, 0.5338], ["O", "8g", 0.0535, 0.8045, 0.5651], ["O", "8g", 0.1134, 0.6926, 0.0415], ["O", "8g", 0.1887, 0.7521, 0.3369]], "relaxed_in": "r²SCAN", "starting_structure": "a measured one from the Crystallography Open Database"}, "ground_state": {"method": "r²SCAN", "program": "our DFT code", "energy_above_hull_meV_per_atom": 0, "magnetic_order": "none"}, "notes_on_the_results": {"notes": ["Aligned by the mean electrostatic potential, HSE06's valence-band top lies 0.84 eV below r²SCAN's, and its conduction-band bottom 0.27 eV above r²SCAN's, whose gap is 6.53 eV with the supercell's settings. Unless it is said below, a deep level stays put while those edges move, so its depth changes by that edge's shift.", "At the level (0/−1) the hole is localised on a pair of O that were 2.55 Å apart. Its energy is taken from the orbital that it empties, in the distorted cell with that orbital filled, since r²SCAN would spread it out, and moves with the valence-band top from r²SCAN to HSE06. It isn't known whether the defect can turn positive, since no starting structure put a second hole into the first one's distortion.", "At a charge of −1, its 10 nearest O (at first 2.78 to 3.28 Å away) move about 0.05 Å outwards. At a charge of 0 the defect has the localised hole. It is shared by two O, which close from 2.55 to 2.34 Å and hold 57% and 38% of its orbital.", "At a charge of 0 the defect can capture an electron from the conduction-band bottom, which frees 5.61 eV. The atoms then move, by 3.5 amu^½ Å in mass-weighted distance, and give 1.59 eV to phonons, so the emission peaks at 4.02 eV. Of that relaxation, 0.43 eV is the correction for the cell's size, mostly for the ions' polarisation beyond it. The motion and its forces are only those within the cell. By the forces that set off that motion, the phonons' mean energy is 78 meV, and so the Huang–Rhys factor is 20. That makes the band 0.83 eV wide at half its height in the cold, and 0.87 eV at 300 K. The two states' parabolas cross 2.5 eV up, which is the classical barrier to capture without light. Any error in HSE06's gap passes into these energies. Stiff modes rule the phonons' mean energy, so the Huang–Rhys factor is a lower bound. The electron is taken from its band's edge, though by this method it first traps itself in this crystal, by 1.46 eV, which would lower the zero-phonon line by as much. In our tests in GaN, this method's emission peaks were 0.15 to 0.9 eV too low.", "With the Fermi level at the conduction-band bottom, Sr on K's site and a distant vacancy of Sr together cost 1.0 eV less, so there this vacancy may turn into such a pair. By this method a hole also traps itself in the perfect crystal, by 1.27 eV, so no more than the rest of its depth binds it to the defect.", "O₂ is taken as no richer than at 1000 K and 1 bar, and all else is at 0 K. With the Fermi level less than 4.51 eV below the conduction-band bottom its energy is below zero, so it would form until it had pushed the Fermi level back.", "HSE06 often makes so wide a gap too narrow, by a few tenths of an eV or, in the widest, by over 2 eV, so levels may lie further from one edge or both than is given, and one just inside the true gap may be missed. The edges' error also passes into the formation energies of charged states, and of those with a shallow or localised carrier."]}, "run_times": {"this_property": ["Our DFT code, r²SCAN single point (19 atoms, 45 k-points): 7 s on 4 vCPUs (Intel Xeon).", "Our DFT code, HSE06 single point with band energies (19 atoms, 16 k-points, bands at 1 k-point): 42 s on 16 vCPUs (Intel Xeon).", "Our DFT code, r²SCAN single point with band energies (19 atoms, 4×4×4 k-mesh, bands at 4 k-points): 13 s on 4 vCPUs (Intel Xeon).", "Our DFT code, r²SCAN DFPT Γ-point phonons, permittivity and Born charges with their ground state (19 atoms, 45 k-points): 7.2 min on 16 vCPUs (Intel Xeon).", "pydefect, finite-size charge corrections, 15 runs: 2 to 4 s each on 4 vCPUs (AMD EPYC), summing to 44 s.", "Its runs, timed or not, include those on the perfect crystal, and any on an element, but not those behind its hull of competing phases."]}}